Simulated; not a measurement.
{"formula": "Ti2Ge", "space_group": "Pnma", "property": "magnetic ground state among collinear orders", "method": {"name": "r²SCAN", "program": "dft", "known_error": "On metals with no moment on V to Ni or in an f shell in our tests, it told rightly whether a magnet has a net moment or is an antiferromagnet in 4 of 7, gave moments to 7 of 18 that have no magnetic order, and made weak magnets' moments several times too large. Its competing phases and elements may have used any of our builds. Put on one zero, their energies agreed within 0.13 meV per atom in nine of ten, but about one magnetic run in fifty ended in another state."}, "notes": ["The moments are spins alone, and a site's is that within a sphere whose radius is about 0.4 of its atom's shortest bond.", "A label such as Ti1 counts that element's sites, in the structure's order.", "r²SCAN can give a metal moments that are too large, or that the real one lacks, and can choose the wrong order."], "caution": "Some of these results are doubtful; see the notes after them.", "structure": {"cell": {"a": 6.726, "b": 3.575, "c": 8.213}, "sites": [["Ti", "4c", 0.0511, 0.25, 0.1669], ["Ti", "4c", 0.1295, 0.25, 0.564], ["Ge", "4c", 0.2404, 0.25, 0.8633]], "relaxed_in": "r²SCAN", "starting_structure": "a calculated one from the Alexandria database"}, "values": {"magnetic_order": "antiferromagnetic", "kind_of_order_is_decided_in_this_method": false, "net_moment_μB_per_formula_unit": 0.0, "site_moments_μB": {"Ti1": [0.42, -0.42, 0.29, -0.29], "Ti2": [0.67, -0.67]}, "list_of_orders": [{"order": "the ground state's order (spins opposed in none of the Ti2–Ti2 pairs at 2.70 Å, half of the Ti1–Ti2 pairs at 3.09 Å, half of the Ti2–Ti2 pairs at 4.56 Å and half at 6.16 Å)", "energy_meV_per_magnetic_atom": -0.2}, {"order": "parallel spins (0.7 μB on only half of the Ti)", "energy_meV_per_magnetic_atom": 0}, {"order": "spins opposed in 1/4 of the Ti2–Ti2 pairs at 2.70 Å, half of the Ti1–Ti2 pairs at 3.09 Å, half of the Ti2–Ti2 pairs at 4.56 Å and half at 6.16 Å (0.3 to 0.7 μB on only 3/4 of the Ti)", "energy_meV_per_magnetic_atom": 7.4}, {"order": "spins opposed in all of the Ti2–Ti2 pairs at 2.70 Å, all of the Ti1–Ti2 pairs at 3.09 Å, all of the Ti2–Ti2 pairs at 4.56 Å and all at 6.16 Å (0.4 μB on Ti)", "energy_meV_per_magnetic_atom": 41}]}, "ground_state": {"method": "r²SCAN", "program": "dft", "energy_above_hull_meV_per_atom": 37}, "notes_on_the_results": {"notes": ["By their coarse meshes of k-points, the list's energies can be several meV off.", "The crystal lies 37 meV per atom above another structure of this formula, one from Alexandria in space group P-62m.", "The magnetic order is undecided, since the lowest states are too close to rank with confidence. One of them has a net moment of 1.0 μB per formula unit, and the values are for another. Spins are parallel out to 2.92 Å, and opposed in all of the Ti1–Ti2 pairs at 3.09 Å and in all at 3.30 Å. That leaves out the Ti atoms with smaller moments.", "This is the lowest state found from 15 collinear starts. The list's distances and energies, per magnetic atom, are from rougher runs with fewer k-points, on the structure relaxed from parallel spins. With the two compared states relaxed and with the full k-points, this state lies 3.5 meV per magnetic atom below parallel spins. The list leaves out further states, from +7.7 up. The atoms that count as magnetic here are 3/4 of the Ti.", "In its magnetic order, a distortion strains the crystal by up to 0.4% and shifts atoms by up to 0.01 Å, which is averaged out in the structure that is given."]}}